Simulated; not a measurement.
{"formula": "LaCuS2", "space_group": "P2_1/c", "property": "point defect", "of": {"defect": "interstitial Cu"}, "method": {"name": "r²SCAN supercell at one k-point, searched from several starting structures in PBEsol, corrected for its size, and set against HSE06's band edges", "program": "VASP 6.6.1, with our DFT code for the band edges and the permittivity, and pydefect 0.10.1 for the correction", "known_error": "This sort of defect wasn't checked systematically, but donors' levels deeper than 0.1 eV were 0.4 eV from measured ones on average, and anion vacancies' 0.6 eV; formation energies were 0.5 eV off for Schottky and Frenkel pairs, nearly all in halides, and a like calculation of neutral oxygen vacancies was 0.8 eV off."}, "notes": ["Charges from +3 to −1 were calculated, in a supercell of 48 atoms whose images lie 9.9 Å apart. There, at one mean-value k-point, away from Γ, VASP relaxed twelve defect structures with PBEsol, and then, with r²SCAN, the best at each charge that the defect held. A relaxation stops, often at its first step in the second functional, once it is predicted to gain under 4 meV more in the first or 8 meV in the second, and that gain is counted. One that runs out of steps may have up to 50 meV left. The size correction (after Kumagai and Oba) uses a static permittivity of 16.2 to 20.0 by axis.", "Only its likeliest places were calculated, so a lower one may have been missed. Only the nearest neighbours are listed, so longer bonds may be left out.", "The remaining notes are on the crystal's structure and ground state.", "A real form can lie above another if it is made at high pressure or temperature. DFT can also misrank two forms, as r²SCAN puts rutile above anatase, and hcp Co above bcc.", "r²SCAN puts Cu's and Ag's filled d levels too high, so such a compound's gap is typically 0.6 to 1.1 eV too narrow, and can close."], "caution": "Some of these results are doubtful; see the notes after them.", "structure": {"cell": {"a": 6.618, "b": 7.311, "c": 6.929, "beta": 98.05}, "sites": [["La", "4e", 0.1898, 0.0534, 0.301], ["Cu", "4e", 0.4258, 0.6608, 0.4496], ["S", "4e", 0.092, 0.7261, 0.4984], ["S", "4e", 0.4156, 0.1173, 0.725]], "relaxed_in": "r²SCAN", "starting_structure": "a measured one from the Crystallography Open Database"}, "values": {"host_band_gap_eV": 2.19, "stable_charges": [1, -1], "transition_levels": [{"charges": "+1/-1", "above_valence_band_eV": 2.04, "below_conduction_band_eV": 0.15}], "formation_energy_with_fermi_level_at_valence_band_top_eV": {"+1": -0.37, "-1": 3.72}, "formation_energy_with_fermi_level_in_mid_gap_eV": 0.73, "growth_for_these_energies": {"favours_the_defect": "most", "chemical_potentials_from_elements_at_0_K_eV": {"Cu": 0.0}, "in_equilibrium_with": ["elemental Cu"]}, "opposite_growth": {"chemical_potentials_from_elements_at_0_K_eV": {"Cu": -0.28}, "in_equilibrium_with": ["solid La₂CuS₄ from the Materials Project"], "adds_to_formation_energy_eV": 0.28}}, "ground_state": {"method": "r²SCAN", "program": "our DFT code", "energy_above_hull_meV_per_atom": 12, "magnetic_order": "none"}, "notes_on_the_results": {"notes": ["Aligned by the mean electrostatic potential, HSE06's valence-band top lies 0.55 eV below r²SCAN's, and its conduction-band bottom 0.10 eV above r²SCAN's, whose gap is 1.55 eV with the supercell's settings. Unless it is said below, a deep level stays put while those edges move, so its depth changes by that edge's shift.", "The level (+1/−1) takes more than one electron at once (negative U), and there the charge 0 lies 0.13 eV higher by a hydrogen-like estimate.", "At a charge of +1, it has 3 S at 2.21 to 2.26 Å and 1 Cu at 2.45 Å, and one Cu atom has moved 1.4 Å away from it. At a charge of −1, it has 3 S at 2.29 to 2.45 Å and 2 Cu at 2.35 to 2.44 Å.", "Where Cu has a partly filled d or f shell, its levels are less sure, since r²SCAN misplaces such a shell. Much of the conduction-band bottom lies on La, whose 4f levels r²SCAN misplaces, so the defect's levels are less sure than usual.", "With the Fermi level less than 0.37 eV above the valence-band top its energy is below zero, so it would form until it had pushed the Fermi level back.", "The remaining notes are on the crystal's structure and ground state.", "The crystal lies 12 meV per atom above another structure of this formula, one from our own calculations in space group Pnma."]}, "run_times": {"this_property": ["Our DFT code, r²SCAN single point (16 atoms, 36 k-points): 17 s on 4 vCPUs (AMD EPYC).", "Our DFT code, HSE06 single point (16 atoms, 36 k-points): 2.6 min on 16 vCPUs (AMD EPYC).", "Our DFT code, r²SCAN single point with band energies (16 atoms, 60 k-points, bands at 4 k-points): 18 s on 4 vCPUs (AMD EPYC).", "Our DFT code, r²SCAN DFPT Γ-point phonons, permittivity and Born charges with their ground state (16 atoms, 48 k-points, 5×5×5 k-mesh for the density and further k-points of its own for the field's response): 2.1 min on 16 vCPUs (AMD EPYC).", "pydefect, finite-size charge corrections, 12 runs: 2 to 3 s each on 4 vCPUs (AMD EPYC), summing to 26 s.", "Its runs, timed or not, include those on the perfect crystal, and any on an element, but not those behind its hull of competing phases."]}}